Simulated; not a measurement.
{"formula": "C2H5NS", "space_group": "P2_1/c", "property": "effective masses", "method": {"name": "r²SCAN+rVV10 without spin–orbit coupling or phonons, as the bare bands' conductivity masses, averaged over each edge's carriers at 300 K", "program": "The DFT code and BoltzTraP2 26.3.1"}, "notes": ["A carrier's mass is the harmonic mean over directions.", "The distance to the next band is the least at one k-point, among the states within 0.1 eV of the edge.", "Coordinates of k are in the reciprocal axes of the conventional cell.", "The remaining notes are on the crystal's structure and ground state.", "In a crystal of molecules, the gap in r²SCAN+rVV10 was typically 35 to 45% narrower than by G₀W₀ in our tests."], "caution": "Some of these results are doubtful; see the notes after them.", "values": {"electron_mass_mₑ": 1.5, "electron_masses_by_direction_mₑ": {"along b": 1.0, "at 9° from c": 1.3, "at 9° from the normal to the bc plane": 3.3}, "electron_density_of_states_mass_mₑ": 1.6, "effective_density_of_conduction_states_at_300_K_per_cm3": 5e+19, "conduction_bottom_at": "Γ", "distance_to_the_next_conduction_band_eV": 0.26, "hole_mass_mₑ": 9.2, "hole_masses_by_direction_mₑ": {"along b": 6.8, "along a": 7.4, "normal to the ab plane": 24}, "hole_density_of_states_mass_mₑ": 11, "effective_density_of_valence_states_at_300_K_per_cm3": 8.9e+20, "valence_top_at": "near k = (0, 0.39, 0)", "distance_to_the_next_valence_band_eV": 0.0}, "structure": {"cell": {"a": 6.863, "b": 9.775, "c": 10.964, "beta": 100.31}, "sites": [["C", "4e", 0.1648, 0.076, 0.1842], ["C", "4e", 0.2286, 0.0597, 0.0618], ["C", "4e", 0.2703, 0.5909, 0.0101], ["C", "4e", 0.2839, 0.5622, 0.1454], ["H", "4e", 0.0221, 0.128, 0.1735], ["H", "4e", 0.1547, 0.5229, 0.7289], ["H", "4e", 0.1455, 0.6599, 0.9799], ["H", "4e", 0.2495, 0.0025, 0.4548], ["H", "4e", 0.2382, 0.1411, 0.6105], ["H", "4e", 0.274, 0.1394, 0.2438], ["H", "4e", 0.2643, 0.0932, 0.7674], ["H", "4e", 0.3093, 0.6373, 0.6036], ["H", "4e", 0.342, 0.5811, 0.4563], ["H", "4e", 0.404, 0.6437, 0.9943], ["N", "4e", 0.2599, 0.0659, 0.6768], ["N", "4e", 0.3015, 0.5602, 0.5395], ["S", "4e", 0.2096, 0.19, 0.9591], ["S", "4e", 0.3268, 0.6896, 0.2503]], "relaxed_in": "r²SCAN+rVV10", "starting_structure": "a measured one from the Crystallography Open Database"}, "ground_state": {"method": "r²SCAN+rVV10", "program": "dft", "energy_above_hull_meV_per_atom": 86, "magnetic_order": "none"}, "notes_on_the_results": {"on_the_method": {"known_error": "We have no test on crystals of molecules or on bands as narrow as its holes', whose masses depend strongly on the functional, and whose real carriers often hop as small polarons."}}, "run_times": {"this_property": ["r²SCAN+rVV10 single point with band energies, 7 runs (72 atoms, 16 k-points): from 14 s (bands at 1 k-point) to 2.7 min (bands at 320 k-points) on 16 vCPUs (Intel Xeon), summing to 8.0 min.", "BoltzTraP2, band interpolation and Boltzmann transport (72 atoms, 11 bands, 466 irreducible k-points): 10 s on 4 vCPUs (AMD EPYC).", "Together these used 2.2 vCPU-hours."]}}